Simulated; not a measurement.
{"formula": "K3MnH5", "space_group": "I4/mcm", "property": "magnetic ordering temperature, exchange couplings and magnons", "method": {"name": "r²SCAN fit to collinear orders' energies, with a classical Monte Carlo", "program": "The DFT code and UppASD 6.0.2", "known_error": "On insulators in our tests, it came within a quarter of the measured ordering temperature for 8 of 17, and was mostly too high."}, "notes": ["The couplings are from the energies of collinear orders, with the relaxed crystal held. 11 runs were made, in cells of up to 36 atoms. The k-meshes have 15 to 27 points.", "The magnons are from linear spin-wave theory without anisotropy.", "The Curie–Weiss temperature is much rougher than an ordering temperature, and can have the wrong sign where couplings compete.", "A coupling's neighbours are the number of such pairs that an atom of its first site has, on average.", "With the same couplings, quantum spins S would have mean-field and Curie–Weiss temperatures (S + 1)/S times as large as these classical ones.", "For Cr, Mn, Fe and Ni, r²SCAN's couplings are about 1.2 to 2.2 times too strong (judging by Alaei et al., arXiv:2504.15764). Classical spins order too low, which partly hides that in the temperature.", "The remaining notes are on the crystal's structure and ground state.", "r²SCAN can choose the wrong magnetic order, or give one to a crystal that really has none."], "caution": "The crystal's structure or ground state is in some doubt; see the notes after the results.", "values": {"neel_temperature_K": 50, "mean_field_temperature_K": 86, "curie_weiss_temperature_K": -92, "model_keeps_the_order": true, "magnon_bandwidth_meV": 8.9, "fastest_magnon_speed_km_per_s": 5.0, "slowest_magnon_speed_km_per_s": 1.4, "mean_spins_with_what_they_induce_μB": {"Mn": 5.0}, "chief_couplings": [{"pair": "Mn–Mn", "distance_Å": 5.33, "neighbours": 4, "spins": "opposed", "J_meV": -5.36}, {"pair": "Mn–Mn", "distance_Å": 5.81, "neighbours": 2, "spins": "opposed", "J_meV": -0.75}, {"pair": "Mn–Mn", "distance_Å": 7.88, "neighbours": 8, "spins": "parallel", "J_meV": -0.1}]}, "structure": {"cell": {"a": 7.532, "c": 11.615}, "sites": [["K", "4a", 0, 0, 0.25], ["K", "8h", 0.182, 0.682, 0], ["Mn", "4b", 0, 0.5, 0.25], ["H", "4c", 0, 0, 0], ["H", "16l", 0.1297, 0.6297, 0.3434]], "relaxed_in": "r²SCAN", "starting_structure": "a calculated one from the Materials Project"}, "ground_state": {"method": "r²SCAN", "program": "dft", "energy_above_hull_meV_per_atom": 0, "magnetic_order": "antiferromagnetic"}, "notes_on_the_results": {"notes": ["They are fitted to E = −Σ J e·e over pairs of unit vectors, so a positive J favours parallel spins. There are 4 couplings, out to 7.9 Å, which take in those of longer bonds. Of the couplings, 1 is too small to tell from none, and taken as none. The fit misses the energies by 0.23 meV per spin, where those energies span 23 meV per spin.", "All of one atom's couplings add up to: Mn +22.1 meV. In such a sum each counts as positive where it favours this order. In the model, parallel spins lie 23 meV per spin above this order, with the structure held.", "In the model this order is stable against every small turn, so no spiral, canting or other order lies lower.", "The remaining notes are on the crystal's structure and ground state.", "Without a U, the gap in r²SCAN of a compound with moments on an open d shell can be several times too narrow."]}, "run_times": {"this_property": ["r²SCAN single point, 6 runs (spin-polarised): from 9 s (18 atoms, 3×3×3 k-mesh) to 37 s (36 atoms, 18 k-points) on 4 vCPUs (AMD EPYC), summing to 2.0 min.", "r²SCAN single point, 5 runs (36 atoms, spin-polarised): from 9 s (16 k-points) to 12 s (15 k-points) on 16 vCPUs (AMD EPYC), summing to 52 s.", "UppASD, classical Heisenberg Monte Carlo temperature scan with the model's ground state and spin waves (2 spins and 14 couplings per cell, supercells of some thousands of spins): 14 s on 16 vCPUs (Intel Xeon).", "Together these used 26 vCPU-minutes."]}}